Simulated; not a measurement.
{"material": "amorphous Si₀.₆Al₀.₄O₁.₁N₀.₄₇ on 4H-SiC", "family": "amorphous insulators on GaN and silicon carbide", "design": {"channel": "4H-SiC", "host": "Si", "guest": "Al", "share": 0.4, "nitrogen": 0.3}, "what": "one periodic stack of amorphous Si₀.₆Al₀.₄O₁.₁N₀.₄₇ and 4H-SiC(0001), with two interfaces", "formula": "Al18C120H24N24O57Si147", "method": "Quenched from the melt with the learned potential PET-MAD, and partly relaxed in r²SCAN with the channel's inner planes held. The barriers use this stack's line-up, HSE06 edges for the channel, and dielectric-dependent PBE0 edges for the vibrating glass. The channel is two mirrored halves, whose backs are capped with hydrogen and face each other across a gap.", "check_against_measurements": {"summary": "Barriers for holes were compared with 18 photoemission values from three groups, mostly of simple oxides on GaN. A change of insulator within one group's values was 0.63 eV off, against 1.03 eV for predicting no change, but among the metal oxides alone it was hardly better than predicting no change. Barriers for electrons failed the same check (1.6 eV off, no better than no change), and oxynitrides, the interface's own dipole and the other properties are unchecked.", "properties": {"barrier for holes": {"bar": "missed, with an error in a change of 0.63 eV, where 0.5 was allowed and predicting no change gives 1.03", "least_change_taken_as_resolved": "0.65 eV"}}, "failed": {"barrier for electrons": "an error in a change of 1.63 eV, against a bar of 0.50 and 1.60 for predicting no change"}}, "known_limit": "Against 12 measured cases on GaN and SiC, ten of this method's conduction edges were within about 0.8 eV, as often high as low. MgO's was about 3 eV too low, and that of an oxide of Al and Ti 1.5 eV too high. So a change in the barrier for electrons between insulators was no better than predicting none.", "caveats": ["By our own rule, a cell is partly crystallised if its cations' strongest Bragg peak is over half a perfect crystal's. Glassy ones have 0.15 to 0.4 of it, and some lie between.", "The hybrid's gaps of these glasses can miss those of real films by about 2 eV either way. Silica's is 9.9 eV against a measured 8.9 (Afanas'ev and Stesmans, 2000), and MgO's barriers on GaN are 2.3 eV for holes and 0.1 for electrons, against a measured 1.2 and 2.8 (Supardan and colleagues, 2019)."], "against_photoemission": "This very pair wasn't compared. In the check's SiO₂ on 4H-SiC, the insulator's conduction edge over the channel's valence edge is 0.13 eV above one group's measured value, and the barrier for holes is 0.88 eV above one group's measured value. Nitrogen moves the valence edge, and this design may miss by another amount.", "quench_ps": 13.8, "partly_crystallised": false, "strongest_bragg_peak_of_the_cations": 0.208, "barriers_ev": {"electrons": 2.053, "holes": 1.092}, "r2scan_gap_at_one_k_point_ev": 2.18, "largest_force_left_ev_angstrom": 0.04, "structure_from_learned_potential": {"lattice_angstrom": [[9.228, 5.328, 0.0], [-9.228, 5.328, 0.0], [0.0, 0.0, 46.034]], "sites_fractional": [["Si", 0.0024, 0.5149, 0.5946], ["Si", 0.1783, 0.8377, 0.5994], ["Si", 0.0003, 0.0017, 0.5975], ["Si", 0.1685, 0.338, 0.5949], ["Si", 0.3381, 0.6693, 0.5947], ["Si", 0.3348, 0.1658, 0.5949], ["Si", 0.4999, 0.5027, 0.5934], ["Si", 0.6702, 0.8428, 0.5951], ["Si", 0.5078, 0.0083, 0.596], ["Si", 0.6702, 0.3385, 0.5942], ["Si", 0.8297, 0.6665, 0.5976], ["Si", 0.8421, 0.1773, 0.5952], ["C", 0.1745, 0.6737, 0.5818], ["C", 0.3385, 0.0021, 0.5817], ["C", 0.1673, 0.1686, 0.5827], ["C", 0.335, 0.5023, 0.5807], ["C", 0.5021, 0.8384, 0.5822], ["C", 0.5007, 0.3362, 0.5815], ["C", 0.667, 0.6724, 0.5822], ["C", 0.8378, 0.0068, 0.5818], ["C", 0.6726, 0.1715, 0.5816], ["C", 0.833, 0.5054, 0.5807], ["C", 0.0038, 0.834, 0.5852], ["C", 0.0041, 0.3427, 0.5819], ["Si", 0.1682, 0.6687, 0.5408], ["Si", 0.3338, 0.9994, 0.5409], ["Si", 0.1663, 0.1664, 0.5411], ["Si", 0.3333, 0.5001, 0.54], ["Si", 0.4998, 0.8344, 0.5407], ["Si", 0.5, 0.3336, 0.5404], ["Si", 0.6671, 0.6678, 0.5408], ["Si", 0.8342, 0.0012, 0.5407], ["Si", 0.6676, 0.1671, 0.5405], ["Si", 0.8333, 0.5013, 0.5404], ["Si", 0.001, 0.8331, 0.5423], ["Si", 0.0003, 0.3348, 0.5406], ["C", 0.1667, 0.5, 0.5271], ["C", 0.3333, 0.8333, 0.5271], ["C", 0.1667, 1.0, 0.5271], ["C", 0.3333, 0.3333, 0.5271], ["C", 0.5, 0.6667, 0.5271], ["C", 0.5, 0.1667, 0.5271], ["C", 0.6667, 0.5, 0.5271], ["C", 0.8333, 0.8333, 0.5271], ["C", 0.6667, 1.0, 0.5271], ["C", 0.8333, 0.3333, 0.5271], ["C", 0.0, 0.6667, 0.5271], ["C", 0.0, 0.1667, 0.5271], ["Si", 0.1667, 0.5, 0.4859], ["Si", 0.3333, 0.8333, 0.4859], ["Si", 0.1667, 1.0, 0.4859], ["Si", 0.3333, 0.3333, 0.4859], ["Si", 0.5, 0.6667, 0.4859], ["Si", 0.5, 0.1667, 0.4859], ["Si", 0.6667, 0.5, 0.4859], ["Si", 0.8333, 0.8333, 0.4859], ["Si", 0.6667, 1.0, 0.4859], ["Si", 0.8333, 0.3333, 0.4859], ["Si", 0.0, 0.6667, 0.4859], ["Si", 0.0, 0.1667, 0.4859], ["C", 0.1667, 0.6667, 0.4722], ["C", 0.3333, 0.0, 0.4722], ["C", 0.1667, 0.1667, 0.4722], ["C", 0.3333, 0.5, 0.4722], ["C", 0.5, 0.8333, 0.4722], ["C", 0.5, 0.3333, 0.4722], ["C", 0.6667, 0.6667, 0.4722], ["C", 0.8333, 0.0, 0.4722], ["C", 0.6667, 0.1667, 0.4722], ["C", 0.8333, 0.5, 0.4722], ["C", 0.0, 0.8333, 0.4722], ["C", 0.0, 0.3333, 0.4722], ["Si", 0.1667, 0.6667, 0.4312], ["Si", 0.3333, 0.0, 0.4312], ["Si", 0.1667, 0.1667, 0.4312], ["Si", 0.3333, 0.5, 0.4312], ["Si", 0.5, 0.8333, 0.4312], ["Si", 0.5, 0.3333, 0.4312], ["Si", 0.6667, 0.6667, 0.4312], ["Si", 0.8333, 0.0, 0.4312], ["Si", 0.6667, 0.1667, 0.4312], ["Si", 0.8333, 0.5, 0.4312], ["Si", 0.0, 0.8333, 0.4312], ["Si", 0.0, 0.3333, 0.4312], ["C", 1.0, 0.5, 0.4177], ["C", 0.1667, 0.8333, 0.4177], ["C", 0.0, 0.0, 0.4177], ["C", 0.1667, 0.3333, 0.4177], ["C", 0.3333, 0.6667, 0.4177], ["C", 0.3333, 0.1667, 0.4177], ["C", 0.5, 0.5, 0.4177], ["C", 0.6667, 0.8333, 0.4177], ["C", 0.5, 1.0, 0.4177], ["C", 0.6667, 0.3333, 0.4177], ["C", 0.8333, 0.6667, 0.4177], ["C", 0.8333, 0.1667, 0.4177], ["Si", 1.0, 0.5, 0.3765], ["Si", 0.1667, 0.8333, 0.3765], ["Si", 0.0, 0.0, 0.3765], ["Si", 0.1667, 0.3333, 0.3765], ["Si", 0.3333, 0.6667, 0.3765], ["Si", 0.3333, 0.1667, 0.3765], ["Si", 0.5, 0.5, 0.3765], ["Si", 0.6667, 0.8333, 0.3765], ["Si", 0.5, 1.0, 0.3765], ["Si", 0.6667, 0.3333, 0.3765], ["Si", 0.8333, 0.6667, 0.3765], ["Si", 0.8333, 0.1667, 0.3765], ["C", 0.1667, 0.6667, 0.3628], ["C", 0.3333, 0.0, 0.3628], ["C", 0.1667, 0.1667, 0.3628], ["C", 0.3333, 0.5, 0.3628], ["C", 0.5, 0.8333, 0.3628], ["C", 0.5, 0.3333, 0.3628], ["C", 0.6667, 0.6667, 0.3628], ["C", 0.8333, 0.0, 0.3628], ["C", 0.6667, 0.1667, 0.3628], ["C", 0.8333, 0.5, 0.3628], ["C", 0.0, 0.8333, 0.3628], ["C", 0.0, 0.3333, 0.3628], ["H", 0.1667, 0.6667, 0.3396], ["H", 0.3333, 0.0, 0.3396], ["H", 0.1667, 0.1667, 0.3396], ["H", 0.3333, 0.5, 0.3396], ["H", 0.5, 0.8333, 0.3396], ["H", 0.5, 0.3333, 0.3396], ["H", 0.6667, 0.6667, 0.3396], ["H", 0.8333, 0.0, 0.3396], ["H", 0.6667, 0.1667, 0.3396], ["H", 0.8333, 0.5, 0.3396], ["H", 0.0, 0.8333, 0.3396], ["H", 0.0, 0.3333, 0.3396], ["Si", 0.9975, 0.4962, 0.0019], ["Si", 0.1619, 0.8322, 0.0003], ["Si", 0.9939, 0.0, 0.0002], ["Si", 0.1611, 0.3312, 0.0022], ["Si", 0.3276, 0.6663, 0.9979], ["Si", 0.3311, 0.1681, 0.9972], ["Si", 0.5062, 0.5, 0.9989], ["Si", 0.6618, 0.8369, 0.9989], ["Si", 0.4959, 0.0033, 0.0008], ["Si", 0.6659, 0.3308, 0.0007], ["Si", 0.8353, 0.6668, 0.0022], ["Si", 0.829, 0.1644, 0.0013], ["C", 0.1652, 0.6655, 0.0137], ["C", 0.3293, 0.0008, 0.0129], ["C", 0.1648, 0.1661, 0.0135], ["C", 0.3347, 0.5011, 0.0108], ["C", 0.493, 0.8319, 0.0125], ["C", 0.4986, 0.3322, 0.0133], ["C", 0.6669, 0.6698, 0.0128], ["C", 0.8279, 0.9981, 0.0146], ["C", 0.6638, 0.1652, 0.0143], ["C", 0.8318, 0.4988, 0.015], ["C", 0.9979, 0.8349, 0.0141], ["C", 0.9961, 0.3309, 0.0154], ["Si", 0.1672, 0.6668, 0.0547], ["Si", 0.3325, 0.0006, 0.0543], ["Si", 0.1666, 0.1663, 0.0546], ["Si", 0.3341, 0.5006, 0.054], ["Si", 0.4984, 0.8329, 0.0543], ["Si", 0.4993, 0.3329, 0.0543], ["Si", 0.6669, 0.6674, 0.0545], ["Si", 0.8324, 0.9995, 0.055], ["Si", 0.6662, 0.1665, 0.0552], ["Si", 0.8329, 0.4997, 0.0554], ["Si", 0.9996, 0.8338, 0.055], ["Si", 0.9991, 0.3325, 0.0556], ["C", 0.1667, 0.5, 0.0683], ["C", 0.3333, 0.8333, 0.0683], ["C", 0.1667, 1.0, 0.0683], ["C", 0.3333, 0.3333, 0.0683], ["C", 0.5, 0.6667, 0.0683], ["C", 0.5, 0.1667, 0.0683], ["C", 0.6667, 0.5, 0.0683], ["C", 0.8333, 0.8333, 0.0683], ["C", 0.6667, 1.0, 0.0683], ["C", 0.8333, 0.3333, 0.0683], ["C", 0.0, 0.6667, 0.0683], ["C", 0.0, 0.1667, 0.0683], ["Si", 0.1667, 0.5, 0.1094], ["Si", 0.3333, 0.8333, 0.1094], ["Si", 0.1667, 1.0, 0.1094], ["Si", 0.3333, 0.3333, 0.1094], ["Si", 0.5, 0.6667, 0.1094], ["Si", 0.5, 0.1667, 0.1094], ["Si", 0.6667, 0.5, 0.1094], ["Si", 0.8333, 0.8333, 0.1094], ["Si", 0.6667, 1.0, 0.1094], ["Si", 0.8333, 0.3333, 0.1094], ["Si", 0.0, 0.6667, 0.1094], ["Si", 0.0, 0.1667, 0.1094], ["C", 0.1667, 0.6667, 0.1231], ["C", 0.3333, 0.0, 0.1231], ["C", 0.1667, 0.1667, 0.1231], ["C", 0.3333, 0.5, 0.1231], ["C", 0.5, 0.8333, 0.1231], ["C", 0.5, 0.3333, 0.1231], ["C", 0.6667, 0.6667, 0.1231], ["C", 0.8333, 0.0, 0.1231], ["C", 0.6667, 0.1667, 0.1231], ["C", 0.8333, 0.5, 0.1231], ["C", 0.0, 0.8333, 0.1231], ["C", 0.0, 0.3333, 0.1231], ["Si", 0.1667, 0.6667, 0.1641], ["Si", 0.3333, 0.0, 0.1641], ["Si", 0.1667, 0.1667, 0.1641], ["Si", 0.3333, 0.5, 0.1641], ["Si", 0.5, 0.8333, 0.1641], ["Si", 0.5, 0.3333, 0.1641], ["Si", 0.6667, 0.6667, 0.1641], ["Si", 0.8333, 0.0, 0.1641], ["Si", 0.6667, 0.1667, 0.1641], ["Si", 0.8333, 0.5, 0.1641], ["Si", 0.0, 0.8333, 0.1641], ["Si", 0.0, 0.3333, 0.1641], ["C", 1.0, 0.5, 0.1776], ["C", 0.1667, 0.8333, 0.1776], ["C", 0.0, 0.0, 0.1776], ["C", 0.1667, 0.3333, 0.1776], ["C", 0.3333, 0.6667, 0.1776], ["C", 0.3333, 0.1667, 0.1776], ["C", 0.5, 0.5, 0.1776], ["C", 0.6667, 0.8333, 0.1776], ["C", 0.5, 1.0, 0.1776], ["C", 0.6667, 0.3333, 0.1776], ["C", 0.8333, 0.6667, 0.1776], ["C", 0.8333, 0.1667, 0.1776], ["Si", 1.0, 0.5, 0.2188], ["Si", 0.1667, 0.8333, 0.2188], ["Si", 0.0, 0.0, 0.2188], ["Si", 0.1667, 0.3333, 0.2188], ["Si", 0.3333, 0.6667, 0.2188], ["Si", 0.3333, 0.1667, 0.2188], ["Si", 0.5, 0.5, 0.2188], ["Si", 0.6667, 0.8333, 0.2188], ["Si", 0.5, 1.0, 0.2188], ["Si", 0.6667, 0.3333, 0.2188], ["Si", 0.8333, 0.6667, 0.2188], ["Si", 0.8333, 0.1667, 0.2188], ["C", 0.1667, 0.6667, 0.2325], ["C", 0.3333, 0.0, 0.2325], ["C", 0.1667, 0.1667, 0.2325], ["C", 0.3333, 0.5, 0.2325], ["C", 0.5, 0.8333, 0.2325], ["C", 0.5, 0.3333, 0.2325], ["C", 0.6667, 0.6667, 0.2325], ["C", 0.8333, 0.0, 0.2325], ["C", 0.6667, 0.1667, 0.2325], ["C", 0.8333, 0.5, 0.2325], ["C", 0.0, 0.8333, 0.2325], ["C", 0.0, 0.3333, 0.2325], ["H", 0.1667, 0.6667, 0.2557], ["H", 0.3333, 0.0, 0.2557], ["H", 0.1667, 0.1667, 0.2557], ["H", 0.3333, 0.5, 0.2557], ["H", 0.5, 0.8333, 0.2557], ["H", 0.5, 0.3333, 0.2557], ["H", 0.6667, 0.6667, 0.2557], ["H", 0.8333, 0.0, 0.2557], ["H", 0.6667, 0.1667, 0.2557], ["H", 0.8333, 0.5, 0.2557], ["H", 0.0, 0.8333, 0.2557], ["H", 0.0, 0.3333, 0.2557], ["Si", 0.719, 0.5652, 0.7108], ["N", 0.0242, 0.7979, 0.7435], ["Si", 0.3336, 0.165, 0.9228], ["N", 0.074, 0.8437, 0.8094], ["O", 0.0628, 0.4627, 0.6711], ["O", 0.4167, 0.8389, 0.6804], ["Si", 0.089, 0.4411, 0.758], ["Si", 0.5055, 0.4783, 0.8435], ["N", 0.3682, 0.6963, 0.7318], ["O", 0.5004, 0.0167, 0.9643], ["O", 0.0045, 0.3201, 0.9176], ["N", 0.4823, 0.2017, 0.7367], ["O", 0.8565, 0.2258, 0.8216], ["N", 0.9809, 0.01, 0.9632], ["O", 0.1308, 0.3698, 0.7286], ["Al", 0.0095, 0.6497, 0.9489], ["O", 0.9536, 0.624, 0.8455], ["O", 0.4653, 0.3711, 0.7823], ["Si", 0.6912, 0.2048, 0.6464], ["O", 0.0599, 0.5705, 0.7479], ["O", 0.2798, 0.0005, 0.9148], ["Si", 0.326, 0.0743, 0.7154], ["O", 0.6588, 0.4978, 0.7432], ["O", 0.356, 0.6542, 0.6311], ["O", 0.3335, 0.6808, 0.9603], ["O", 0.5137, 0.2449, 0.9135], ["O", 0.6576, 0.8744, 0.7414], ["Al", 0.6509, 0.4842, 0.6482], ["Si", 0.3727, 0.2355, 0.8044], ["Si", 0.9728, 0.7978, 0.779], ["O", 0.767, 0.0747, 0.8667], ["Al", 0.3245, 0.5157, 0.7171], ["O", 0.2068, 0.1832, 0.8061], ["O", 0.789, 0.6423, 0.6321], ["Si", 0.9839, 0.3297, 0.951], ["Si", 0.4997, 0.7996, 0.7575], ["O", 0.7312, 0.5243, 0.9183], ["N", 0.6683, 0.3361, 0.6311], ["Si", 0.0269, 0.3201, 0.654], ["O", 0.7098, 0.3998, 0.8616], ["N", 0.1469, 0.7143, 0.6962], ["O", 0.3344, 0.1426, 0.6298], ["Al", 0.6201, 0.4077, 0.8914], ["Si", 0.9128, 0.1539, 0.8457], ["O", 0.2091, 0.4839, 0.7824], ["N", 0.529, 0.0325, 0.6356], ["O", 0.4823, 0.9394, 0.7673], ["O", 0.8022, 0.7138, 0.78], ["O", 0.6736, 0.8691, 0.6304], ["N", 0.2168, 0.8462, 0.6368], ["N", 0.837, 0.1682, 0.9631], ["Al", 0.5117, 0.8797, 0.9428], ["O", 0.8322, 0.9903, 0.915], ["O", 0.0049, 0.5547, 0.6282], ["N", 0.8511, 0.1965, 0.6349], ["O", 0.8136, 0.4378, 0.8059], ["Si", 0.0278, 0.6615, 0.7234], ["N", 0.6612, 0.8652, 0.962], ["Al", 0.6425, 0.6644, 0.796], ["O", 0.6976, 0.2176, 0.681], ["Si", 0.3184, 0.794, 0.709], ["Si", 0.0391, 0.9629, 0.7384], ["O", 0.4009, 0.107, 0.7931], ["O", 0.4321, 0.3074, 0.8365], ["Si", 0.6839, 0.4932, 0.9513], ["N", 0.6679, 0.5772, 0.828], ["O", 0.199, 0.8401, 0.8623], ["Si", 0.5061, 0.101, 0.7679], ["O", 0.8391, 0.6389, 0.9653], ["Si", 0.3386, 0.5014, 0.6456], ["O", 0.3197, 0.9282, 0.7277], ["N", 0.9988, 0.4851, 0.9645], ["N", 0.7208, 0.9459, 0.6818], ["N", 0.2211, 0.2245, 0.9123], ["O", 0.1372, 0.8078, 0.9658], ["N", 0.2834, 0.5326, 0.9028], ["N", 0.1824, 0.099, 0.7222], ["O", 0.3733, 0.8105, 0.9152], ["N", 0.3147, 0.1729, 0.9609], ["O", 0.7429, 0.7282, 0.7091], ["Al", 0.5684, 0.258, 0.6938], ["O", 0.1158, 0.6668, 0.9176], ["Al", 0.6039, 0.173, 0.9394], ["Si", 0.1166, 0.7459, 0.8337], ["O", 0.4049, 0.5602, 0.8416], ["Al", 0.8549, 0.0229, 0.6532], ["Al", 0.5626, 0.8909, 0.6583], ["O", 0.9809, 0.0047, 0.6323], ["Si", 0.7896, 0.5124, 0.8348], ["N", 0.5019, 0.7075, 0.788], ["Al", 0.4494, 0.6221, 0.8812], ["Al", 0.0779, 0.1932, 0.7115], ["Si", 0.7455, 0.8822, 0.7124], ["Al", 0.2369, 0.8452, 0.8979], ["O", 0.5491, 0.5111, 0.9636], ["O", 0.2185, 0.6835, 0.8217], ["N", 0.3914, 0.1027, 0.6816], ["N", 0.177, 0.3614, 0.6322], ["Si", 0.8204, 0.2966, 0.7947], ["O", 0.9338, 0.316, 0.7693], ["O", 0.0034, 0.9742, 0.7732], ["Si", 0.701, 0.9728, 0.8939], ["N", 0.669, 0.3348, 0.9634], ["O", 0.0088, 0.1899, 0.6766], ["O", 0.6685, 0.2013, 0.7785], ["Si", 0.3526, 0.0188, 0.6486], ["Al", 0.1459, 0.1701, 0.9489], ["Si", 0.4939, 0.3698, 0.7475], ["O", 0.9211, 0.0038, 0.7227], ["O", 0.8721, 0.5688, 0.7083], ["Al", 0.1157, 0.651, 0.658], ["O", 0.6205, 0.0372, 0.917], ["N", 0.6114, 0.4443, 0.686], ["Si", 0.2591, 0.6411, 0.9248], ["O", 0.4833, 0.4923, 0.631], ["O", 0.0557, 0.2721, 0.8624], ["O", 0.3909, 0.4097, 0.7303], ["O", 0.132, 0.3217, 0.9658], ["O", 0.3492, 0.5144, 0.6796], ["Al", 0.1474, 0.3313, 0.8952], ["Si", 0.8275, 0.0014, 0.95], ["Al", 0.3232, 0.6127, 0.8078], ["O", 0.9335, 0.0256, 0.8322], ["O", 0.5855, 0.8027, 0.8881], ["O", 0.5175, 0.4914, 0.8798], ["Al", 0.061, 0.0158, 0.8114]]}, "structure_after_r2scan": {"lattice_angstrom": [[9.228, 5.328, 0.0], [-9.228, 5.328, 0.0], [0.0, 0.0, 46.034]], "sites_fractional": [["Si", 0.0022, 0.5128, 0.5946], ["Si", 0.1772, 0.835, 0.5992], ["Si", 0.9996, 0.9987, 0.5969], ["Si", 0.1682, 0.3348, 0.5946], ["Si", 0.3369, 0.6657, 0.5946], ["Si", 0.3346, 0.1633, 0.5948], ["Si", 0.4996, 0.5002, 0.5933], ["Si", 0.6695, 0.8399, 0.5947], ["Si", 0.5068, 0.0049, 0.5958], ["Si", 0.6703, 0.3357, 0.594], ["Si", 0.8289, 0.6636, 0.5972], ["Si", 0.8416, 0.1738, 0.5948], ["C", 0.1741, 0.6711, 0.5816], ["C", 0.338, 1.0, 0.5815], ["C", 0.1673, 0.1659, 0.5825], ["C", 0.3347, 0.4997, 0.5806], ["C", 0.501, 0.8354, 0.5821], ["C", 0.5008, 0.334, 0.5815], ["C", 0.6664, 0.6702, 0.582], ["C", 0.8372, 0.0042, 0.5814], ["C", 0.672, 0.1685, 0.5814], ["C", 0.833, 0.5029, 0.5805], ["C", 0.0029, 0.8316, 0.5849], ["C", 0.0036, 0.3405, 0.5819], ["Si", 0.1683, 0.6682, 0.5409], ["Si", 0.3337, 0.999, 0.5409], ["Si", 0.1664, 0.1659, 0.5411], ["Si", 0.3333, 0.4998, 0.54], ["Si", 0.4995, 0.8338, 0.5408], ["Si", 0.5, 0.3334, 0.5405], ["Si", 0.6669, 0.6675, 0.5408], ["Si", 0.8342, 0.0009, 0.5407], ["Si", 0.6676, 0.1667, 0.5405], ["Si", 0.8333, 0.5009, 0.5404], ["Si", 0.0008, 0.8325, 0.5422], ["Si", 0.0003, 0.3345, 0.5407], ["C", 0.1667, 0.5, 0.5271], ["C", 0.3333, 0.8333, 0.5271], ["C", 0.1667, 1.0, 0.5271], ["C", 0.3333, 0.3333, 0.5271], ["C", 0.5, 0.6667, 0.5271], ["C", 0.5, 0.1667, 0.5271], ["C", 0.6667, 0.5, 0.5271], ["C", 0.8333, 0.8333, 0.5271], ["C", 0.6667, 1.0, 0.5271], ["C", 0.8333, 0.3333, 0.5271], ["C", 0.0, 0.6667, 0.5271], ["C", 0.0, 0.1667, 0.5271], ["Si", 0.1667, 0.5, 0.4859], ["Si", 0.3333, 0.8333, 0.4859], ["Si", 0.1667, 1.0, 0.4859], ["Si", 0.3333, 0.3333, 0.4859], ["Si", 0.5, 0.6667, 0.4859], ["Si", 0.5, 0.1667, 0.4859], ["Si", 0.6667, 0.5, 0.4859], ["Si", 0.8333, 0.8333, 0.4859], ["Si", 0.6667, 1.0, 0.4859], ["Si", 0.8333, 0.3333, 0.4859], ["Si", 0.0, 0.6667, 0.4859], ["Si", 0.0, 0.1667, 0.4859], ["C", 0.1667, 0.6667, 0.4722], ["C", 0.3333, 0.0, 0.4722], ["C", 0.1667, 0.1667, 0.4722], ["C", 0.3333, 0.5, 0.4722], ["C", 0.5, 0.8333, 0.4722], ["C", 0.5, 0.3333, 0.4722], ["C", 0.6667, 0.6667, 0.4722], ["C", 0.8333, 0.0, 0.4722], ["C", 0.6667, 0.1667, 0.4722], ["C", 0.8333, 0.5, 0.4722], ["C", 0.0, 0.8333, 0.4722], ["C", 0.0, 0.3333, 0.4722], ["Si", 0.1667, 0.6667, 0.4312], ["Si", 0.3333, 0.0, 0.4312], ["Si", 0.1667, 0.1667, 0.4312], ["Si", 0.3333, 0.5, 0.4312], ["Si", 0.5, 0.8333, 0.4312], ["Si", 0.5, 0.3333, 0.4312], ["Si", 0.6667, 0.6667, 0.4312], ["Si", 0.8333, 0.0, 0.4312], ["Si", 0.6667, 0.1667, 0.4312], ["Si", 0.8333, 0.5, 0.4312], ["Si", 0.0, 0.8333, 0.4312], ["Si", 0.0, 0.3333, 0.4312], ["C", 1.0, 0.5, 0.4177], ["C", 0.1667, 0.8333, 0.4177], ["C", 0.0, 0.0, 0.4177], ["C", 0.1667, 0.3333, 0.4177], ["C", 0.3333, 0.6667, 0.4177], ["C", 0.3333, 0.1667, 0.4177], ["C", 0.5, 0.5, 0.4177], ["C", 0.6667, 0.8333, 0.4177], ["C", 0.5, 1.0, 0.4177], ["C", 0.6667, 0.3333, 0.4177], ["C", 0.8333, 0.6667, 0.4177], ["C", 0.8333, 0.1667, 0.4177], ["Si", 1.0, 0.5, 0.3765], ["Si", 0.1667, 0.8333, 0.3765], ["Si", 0.0, 0.0, 0.3765], ["Si", 0.1667, 0.3333, 0.3765], ["Si", 0.3333, 0.6667, 0.3765], ["Si", 0.3333, 0.1667, 0.3765], ["Si", 0.5, 0.5, 0.3765], ["Si", 0.6667, 0.8333, 0.3765], ["Si", 0.5, 1.0, 0.3765], ["Si", 0.6667, 0.3333, 0.3765], ["Si", 0.8333, 0.6667, 0.3765], ["Si", 0.8333, 0.1667, 0.3765], ["C", 0.1667, 0.6667, 0.3628], ["C", 0.3333, 0.0, 0.3628], ["C", 0.1667, 0.1667, 0.3628], ["C", 0.3333, 0.5, 0.3628], ["C", 0.5, 0.8333, 0.3628], ["C", 0.5, 0.3333, 0.3628], ["C", 0.6667, 0.6667, 0.3628], ["C", 0.8333, 0.0, 0.3628], ["C", 0.6667, 0.1667, 0.3628], ["C", 0.8333, 0.5, 0.3628], ["C", 0.0, 0.8333, 0.3628], ["C", 0.0, 0.3333, 0.3628], ["H", 0.1667, 0.6667, 0.3396], ["H", 0.3333, 0.0, 0.3396], ["H", 0.1667, 0.1667, 0.3396], ["H", 0.3333, 0.5, 0.3396], ["H", 0.5, 0.8333, 0.3396], ["H", 0.5, 0.3333, 0.3396], ["H", 0.6667, 0.6667, 0.3396], ["H", 0.8333, 0.0, 0.3396], ["H", 0.6667, 0.1667, 0.3396], ["H", 0.8333, 0.5, 0.3396], ["H", 0.0, 0.8333, 0.3396], ["H", 0.0, 0.3333, 0.3396], ["Si", 0.9973, 0.4945, 0.0016], ["Si", 0.1613, 0.8299, 0.0], ["Si", 0.9938, 0.9982, 0.0], ["Si", 0.1612, 0.3298, 0.0019], ["Si", 0.3279, 0.6648, 0.9978], ["Si", 0.3301, 0.1655, 0.9972], ["Si", 0.506, 0.4977, 0.9987], ["Si", 0.6617, 0.8346, 0.9988], ["Si", 0.4951, 0.0006, 0.0007], ["Si", 0.665, 0.3285, 0.0005], ["Si", 0.8347, 0.6645, 0.002], ["Si", 0.8285, 0.1625, 0.001], ["C", 0.1652, 0.6638, 0.0136], ["C", 0.3289, 0.9985, 0.0128], ["C", 0.1645, 0.1647, 0.0135], ["C", 0.3345, 0.4994, 0.0106], ["C", 0.4931, 0.8301, 0.0125], ["C", 0.4978, 0.3301, 0.0133], ["C", 0.6667, 0.6679, 0.0127], ["C", 0.8279, 0.9966, 0.0145], ["C", 0.6633, 0.163, 0.0141], ["C", 0.8314, 0.4969, 0.0148], ["C", 0.9975, 0.833, 0.0139], ["C", 0.9961, 0.3293, 0.0152], ["Si", 0.1672, 0.6665, 0.0546], ["Si", 0.3324, 0.0, 0.0542], ["Si", 0.1665, 0.1661, 0.0545], ["Si", 0.3341, 0.5003, 0.0539], ["Si", 0.4982, 0.8325, 0.0542], ["Si", 0.4991, 0.3325, 0.0542], ["Si", 0.667, 0.6673, 0.0544], ["Si", 0.8323, 0.9993, 0.0549], ["Si", 0.666, 0.1661, 0.055], ["Si", 0.8329, 0.4993, 0.0553], ["Si", 0.9994, 0.8335, 0.0548], ["Si", 0.9989, 0.3322, 0.0555], ["C", 0.1667, 0.5, 0.0683], ["C", 0.3333, 0.8333, 0.0683], ["C", 0.1667, 1.0, 0.0683], ["C", 0.3333, 0.3333, 0.0683], ["C", 0.5, 0.6667, 0.0683], ["C", 0.5, 0.1667, 0.0683], ["C", 0.6667, 0.5, 0.0683], ["C", 0.8333, 0.8333, 0.0683], ["C", 0.6667, 1.0, 0.0683], ["C", 0.8333, 0.3333, 0.0683], ["C", 0.0, 0.6667, 0.0683], ["C", 0.0, 0.1667, 0.0683], ["Si", 0.1667, 0.5, 0.1094], ["Si", 0.3333, 0.8333, 0.1094], ["Si", 0.1667, 1.0, 0.1094], ["Si", 0.3333, 0.3333, 0.1094], ["Si", 0.5, 0.6667, 0.1094], ["Si", 0.5, 0.1667, 0.1094], ["Si", 0.6667, 0.5, 0.1094], ["Si", 0.8333, 0.8333, 0.1094], ["Si", 0.6667, 1.0, 0.1094], ["Si", 0.8333, 0.3333, 0.1094], ["Si", 0.0, 0.6667, 0.1094], ["Si", 0.0, 0.1667, 0.1094], ["C", 0.1667, 0.6667, 0.1231], ["C", 0.3333, 0.0, 0.1231], ["C", 0.1667, 0.1667, 0.1231], ["C", 0.3333, 0.5, 0.1231], ["C", 0.5, 0.8333, 0.1231], ["C", 0.5, 0.3333, 0.1231], ["C", 0.6667, 0.6667, 0.1231], ["C", 0.8333, 0.0, 0.1231], ["C", 0.6667, 0.1667, 0.1231], ["C", 0.8333, 0.5, 0.1231], ["C", 0.0, 0.8333, 0.1231], ["C", 0.0, 0.3333, 0.1231], ["Si", 0.1667, 0.6667, 0.1641], ["Si", 0.3333, 0.0, 0.1641], ["Si", 0.1667, 0.1667, 0.1641], ["Si", 0.3333, 0.5, 0.1641], ["Si", 0.5, 0.8333, 0.1641], ["Si", 0.5, 0.3333, 0.1641], ["Si", 0.6667, 0.6667, 0.1641], ["Si", 0.8333, 0.0, 0.1641], ["Si", 0.6667, 0.1667, 0.1641], ["Si", 0.8333, 0.5, 0.1641], ["Si", 0.0, 0.8333, 0.1641], ["Si", 0.0, 0.3333, 0.1641], ["C", 1.0, 0.5, 0.1776], ["C", 0.1667, 0.8333, 0.1776], ["C", 0.0, 0.0, 0.1776], ["C", 0.1667, 0.3333, 0.1776], ["C", 0.3333, 0.6667, 0.1776], ["C", 0.3333, 0.1667, 0.1776], ["C", 0.5, 0.5, 0.1776], ["C", 0.6667, 0.8333, 0.1776], ["C", 0.5, 1.0, 0.1776], ["C", 0.6667, 0.3333, 0.1776], ["C", 0.8333, 0.6667, 0.1776], ["C", 0.8333, 0.1667, 0.1776], ["Si", 1.0, 0.5, 0.2188], ["Si", 0.1667, 0.8333, 0.2188], ["Si", 0.0, 0.0, 0.2188], ["Si", 0.1667, 0.3333, 0.2188], ["Si", 0.3333, 0.6667, 0.2188], ["Si", 0.3333, 0.1667, 0.2188], ["Si", 0.5, 0.5, 0.2188], ["Si", 0.6667, 0.8333, 0.2188], ["Si", 0.5, 1.0, 0.2188], ["Si", 0.6667, 0.3333, 0.2188], ["Si", 0.8333, 0.6667, 0.2188], ["Si", 0.8333, 0.1667, 0.2188], ["C", 0.1667, 0.6667, 0.2325], ["C", 0.3333, 0.0, 0.2325], ["C", 0.1667, 0.1667, 0.2325], ["C", 0.3333, 0.5, 0.2325], ["C", 0.5, 0.8333, 0.2325], ["C", 0.5, 0.3333, 0.2325], ["C", 0.6667, 0.6667, 0.2325], ["C", 0.8333, 0.0, 0.2325], ["C", 0.6667, 0.1667, 0.2325], ["C", 0.8333, 0.5, 0.2325], ["C", 0.0, 0.8333, 0.2325], ["C", 0.0, 0.3333, 0.2325], ["H", 0.1667, 0.6667, 0.2557], ["H", 0.3333, 0.0, 0.2557], ["H", 0.1667, 0.1667, 0.2557], ["H", 0.3333, 0.5, 0.2557], ["H", 0.5, 0.8333, 0.2557], ["H", 0.5, 0.3333, 0.2557], ["H", 0.6667, 0.6667, 0.2557], ["H", 0.8333, 0.0, 0.2557], ["H", 0.6667, 0.1667, 0.2557], ["H", 0.8333, 0.5, 0.2557], ["H", 0.0, 0.8333, 0.2557], ["H", 0.0, 0.3333, 0.2557], ["Si", 0.7187, 0.5556, 0.7108], ["N", 0.0244, 0.7877, 0.7433], ["Si", 0.3325, 0.1595, 0.9229], ["N", 0.0737, 0.8321, 0.8091], ["O", 0.0619, 0.4558, 0.6702], ["O", 0.4159, 0.8307, 0.6799], ["Si", 0.0882, 0.4301, 0.7579], ["Si", 0.5038, 0.4671, 0.8436], ["N", 0.3698, 0.6872, 0.7313], ["O", 0.4992, 0.012, 0.9641], ["O", 0.0049, 0.3173, 0.9174], ["N", 0.4814, 0.1919, 0.7366], ["O", 0.856, 0.2115, 0.8211], ["N", 0.9812, 0.0097, 0.9632], ["O", 0.1295, 0.3598, 0.7283], ["Al", 0.0102, 0.6468, 0.9485], ["O", 0.9523, 0.6118, 0.8452], ["O", 0.463, 0.359, 0.7823], ["Si", 0.691, 0.1999, 0.6462], ["O", 0.06, 0.5599, 0.7479], ["O", 0.2779, 0.9958, 0.9141], ["Si", 0.3251, 0.0645, 0.7154], ["O", 0.6569, 0.4877, 0.743], ["O", 0.353, 0.6473, 0.631], ["O", 0.3358, 0.6801, 0.96], ["O", 0.5136, 0.2381, 0.9138], ["O", 0.6585, 0.8623, 0.7413], ["Al", 0.6516, 0.479, 0.6482], ["Si", 0.372, 0.2237, 0.8045], ["Si", 0.9714, 0.7856, 0.7788], ["O", 0.7656, 0.0639, 0.8663], ["Al", 0.3241, 0.5058, 0.7171], ["O", 0.2054, 0.1691, 0.8055], ["O", 0.7862, 0.6367, 0.6315], ["Si", 0.9832, 0.327, 0.9507], ["Si", 0.5003, 0.7886, 0.7574], ["O", 0.7313, 0.5198, 0.9181], ["N", 0.6694, 0.3315, 0.6309], ["Si", 0.0272, 0.312, 0.6539], ["O", 0.7088, 0.3887, 0.862], ["N", 0.147, 0.7045, 0.696], ["O", 0.336, 0.1395, 0.6296], ["Al", 0.6199, 0.4003, 0.8916], ["Si", 0.9123, 0.1422, 0.8456], ["O", 0.2094, 0.4725, 0.7821], ["N", 0.5287, 0.0283, 0.6353], ["O", 0.4826, 0.9284, 0.7669], ["O", 0.8009, 0.6997, 0.7798], ["O", 0.6732, 0.8677, 0.6299], ["N", 0.2176, 0.8426, 0.6364], ["N", 0.8353, 0.1661, 0.9626], ["Al", 0.5104, 0.8738, 0.9428], ["O", 0.833, 0.986, 0.915], ["O", 0.0045, 0.5547, 0.628], ["N", 0.8504, 0.1904, 0.6347], ["O", 0.8108, 0.4235, 0.8062], ["Si", 0.0277, 0.6506, 0.7233], ["N", 0.6614, 0.8632, 0.9619], ["Al", 0.6435, 0.6554, 0.7963], ["O", 0.6954, 0.2097, 0.6809], ["Si", 0.3187, 0.7843, 0.7087], ["Si", 0.0377, 0.952, 0.7386], ["O", 0.4032, 0.0968, 0.7935], ["O", 0.4289, 0.2961, 0.8367], ["Si", 0.6836, 0.4891, 0.9511], ["N", 0.6661, 0.5644, 0.8281], ["O", 0.1982, 0.8295, 0.8618], ["Si", 0.5059, 0.0897, 0.7678], ["O", 0.8389, 0.6357, 0.965], ["Si", 0.3367, 0.4952, 0.6455], ["O", 0.3204, 0.9191, 0.7273], ["N", 0.9999, 0.4829, 0.9641], ["N", 0.7205, 0.9365, 0.6816], ["N", 0.2216, 0.221, 0.9123], ["O", 0.1356, 0.8045, 0.9656], ["N", 0.2833, 0.5276, 0.9023], ["N", 0.1808, 0.0881, 0.7221], ["O", 0.3744, 0.8061, 0.9146], ["N", 0.313, 0.1685, 0.9608], ["O", 0.7441, 0.7189, 0.7084], ["Al", 0.567, 0.2506, 0.6939], ["O", 0.1171, 0.6634, 0.9173], ["Al", 0.606, 0.168, 0.9396], ["Si", 0.1148, 0.7338, 0.8333], ["O", 0.4049, 0.5511, 0.8415], ["Al", 0.8537, 0.0149, 0.6529], ["Al", 0.5631, 0.8865, 0.6582], ["O", 0.9803, 0.0005, 0.6317], ["Si", 0.7876, 0.4997, 0.835], ["N", 0.5019, 0.6963, 0.7879], ["Al", 0.45, 0.6141, 0.881], ["Al", 0.0774, 0.183, 0.7115], ["Si", 0.7456, 0.8721, 0.7121], ["Al", 0.2384, 0.8412, 0.8973], ["O", 0.5498, 0.508, 0.9635], ["O", 0.2159, 0.6708, 0.8212], ["N", 0.3898, 0.0966, 0.6815], ["N", 0.1765, 0.3551, 0.632], ["Si", 0.8193, 0.284, 0.7945], ["O", 0.9332, 0.3054, 0.7691], ["O", 0.0003, 0.9618, 0.7732], ["Si", 0.7004, 0.9651, 0.8939], ["N", 0.6691, 0.3311, 0.9632], ["O", 0.0092, 0.1823, 0.6766], ["O", 0.6691, 0.1894, 0.7778], ["Si", 0.3524, 0.0144, 0.6484], ["Al", 0.1461, 0.1681, 0.9487], ["Si", 0.4924, 0.3592, 0.7476], ["O", 0.921, 0.9933, 0.7222], ["O", 0.8714, 0.5584, 0.7084], ["Al", 0.1165, 0.6455, 0.6578], ["O", 0.6207, 0.0315, 0.9169], ["N", 0.611, 0.4363, 0.6858], ["Si", 0.2601, 0.6367, 0.9243], ["O", 0.482, 0.4882, 0.6309], ["O", 0.0541, 0.2623, 0.8623], ["O", 0.3885, 0.3977, 0.7302], ["O", 0.1315, 0.3189, 0.9655], ["O", 0.3474, 0.5052, 0.6795], ["Al", 0.1466, 0.3261, 0.8949], ["Si", 0.8273, 0.999, 0.9499], ["Al", 0.323, 0.6023, 0.8074], ["O", 0.9334, 0.0133, 0.8326], ["O", 0.5868, 0.7941, 0.8883], ["O", 0.5156, 0.4815, 0.8799], ["Al", 0.0596, 0.0028, 0.8114]]}, "definitions": "The barrier for holes is the channel's valence edge less the insulator's, and that for electrons is the insulator's conduction edge less the channel's. By our own rule, the glass's valence edge passes over one filled level for every 20 anions, which in oxides usually puts it 0.2 to 0.7 eV under the highest, and with nitrogen can put it further. Its conduction edge passes over up to as many empty levels that are spread over fewer than ten atoms.", "run_times": ["r²SCAN and HSE06 on the channel's crystal (8 atoms): 8 s on 16 vCPUs (Intel Xeon).", "melt, quench and vibrations of the glass with PET-MAD, 6 runs (123 atoms): 1,863 to 3,898 s each on 4 vCPUs (AMD EPYC).", "r²SCAN relaxation of the glass in the DFT code, 6 runs (123 atoms): 107 to 436 s each on 16 vCPUs (AMD EPYC, Intel Xeon).", "levels of the glass in the DFT code, once with HSE06 and twice with dielectric-dependent PBE0, 6 runs (123 atoms): 166 to 406 s each on 16 vCPUs (AMD EPYC, Intel Xeon).", "melt and quench of the insulator on the channel with PET-MAD, 10 runs (294 atoms): 638 to 1,647 s each on 16 vCPUs (AMD EPYC, Intel Xeon).", "r²SCAN relaxation of the stack in the DFT code, 10 runs (390 atoms): 145 to 636 s each on 16 vCPUs (AMD EPYC, Intel Xeon)."]}